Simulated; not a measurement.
{"formula": "Ba2CeCo2O6", "space_group": "C2/m", "property": "electric field gradients and quadrupole couplings", "method": {"name": "r²SCAN+U (U = 1 eV on Ce and 2.3 eV on Co)", "program": "dft", "known_error": "In our tests on 74 crystals, none a known magnet or with a U, 83 quadrupole couplings lay typically 10% from the measured ones, but small ones can be far off, and in four salts with nearly degenerate d orbitals Fe's Mössbauer splittings were mostly 1.6 to 3 times too large."}, "notes": ["The gradients are for atoms at rest. Vzz is the tensor's principal value of largest size. A coupling is the size of eQVzz/h, for the isotope's tabulated quadrupole moment Q (Stone, IAEA, INDC(NDS)-0833, 2021). A site's number counts its element's sites in the structure's order.", "Spin–orbit coupling is left out, which can move the gradients at and beside Ce. In our tests it moved some heavy elements' by next to nothing, and Bi's in Bi₂Se₃ by over half.", "The gradients are those of the magnetic state, whose order, uneven filling of the orbitals or slight distortion can give a site a gradient or an asymmetry that the structure's symmetry forbids. Where it makes a site's atoms differ, the largest is given. An NQR line leaves out the hyperfine field of that order, which would split it.", "The remaining notes are on the crystal's structure and ground state.", "In our tests on oxides, the gap in r²SCAN with a U missed measured ones by 0.5 eV on average, and was about as often too wide as too narrow.", "r²SCAN+U can choose the wrong magnetic order, or give one to a crystal that really has none.", "With a U, an order of the d orbitals can distort a crystal far more than it really does."], "caution": "The crystal's structure or ground state is in some doubt; see the notes after the results.", "structure": {"cell": {"a": 10.608, "b": 5.967, "c": 6.636, "beta": 120.52}, "sites": [["Ba", "4i", 0.2155, 0, 0.6779], ["Ce", "2a", 0, 0, 0], ["Co", "4i", 0.439, 0, 0.254], ["O", "4i", 0.2391, 0, 0.1144], ["O", "8j", 0.0561, 0.2498, 0.2911]], "relaxed_in": "r²SCAN+U (U = 1 eV on Ce and 2.3 eV on Co)", "starting_structure": "a calculated one from the Alexandria database"}, "values": {"sites": {"Ba": {"Vzz_1e21_V_per_m2": -6.09, "asymmetry": 0.67, "isotope": "137Ba", "quadrupole_coupling_size_MHz": 34.7, "highest_NQR_line_MHz": 18.6}, "Ce": {"Vzz_1e21_V_per_m2": null}, "Co": {"Vzz_1e21_V_per_m2": -3.67, "asymmetry": 0.03, "Vzz_axis": "at 57° to its shortest bond (to O)", "isotope": "59Co", "quadrupole_coupling_size_MHz": 37.3, "highest_NQR_line_MHz": 7.99}, "O1": {"Vzz_1e21_V_per_m2": 2.43, "asymmetry": 0.56, "isotope": "17O", "quadrupole_coupling_size_MHz": 1.51, "highest_NQR_line_MHz": 0.429}, "O2": {"Vzz_1e21_V_per_m2": 2.73, "asymmetry": 0.32, "isotope": "17O", "quadrupole_coupling_size_MHz": 1.69, "highest_NQR_line_MHz": 0.498}}}, "ground_state": {"method": "r²SCAN+U", "program": "dft", "energy_above_hull_meV_per_atom": 64, "magnetic_order": "antiferromagnetic"}, "notes_on_the_results": {"notes": ["In 10²¹ V/m², Vzz comes out as −12.0 (asymmetry 0.62) at Ce. That isn't given as a value, since the f shell may be partly filled, and this calculation can't be relied on for which of its orbitals are filled.", "By Löwdin's projections, Co's d orbitals hold 7.25 electrons, and dxy + dx²−y² − (dxz + dyz)/2 − dz² is −0.51, with z along the axis of Vzz. These counts move charge from anions to cations, so they compare only between sites with like neighbours, and to about 0.03 electron. A positive imbalance makes Vzz more positive, but uneven p orbitals, which aren't counted, often outweigh it.", "The remaining notes are on the crystal's structure and ground state.", "The crystal's relaxation began in space group R-3m with 11 atoms in the primitive cell, and didn't keep that symmetry.", "The electrons with a U may settle in several states, and this is the lowest that a search found in this cell."]}, "run_times": {"this_property": ["r²SCAN+U single point with electric field gradients (22 atoms, 120 k-points, spin-polarised): 2.4 min on 16 vCPUs (Intel Xeon).", "r²SCAN+U single point (22 atoms, 120 k-points, spin-polarised): 2.4 min on 16 vCPUs (Intel Xeon).", "Together these used 76 vCPU-minutes."]}}